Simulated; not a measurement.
{"defect": "interstitial O", "place": "1.0 Å into the amorphous SiO₂ from interface 2, orthorhombic Hf₀.₅Zr₀.₅O₂(100) over amorphous SiO₂", "stack": "orthorhombic Hf₀.₅Zr₀.₅O₂(100) on amorphous SiO₂", "series": ["interstitial O in a stack of orthorhombic Hf₀.₅Zr₀.₅O₂(100) on amorphous SiO₂, by its depth at interface 2, orthorhombic Hf₀.₅Zr₀.₅O₂(100) over amorphous SiO₂"], "model": "The clean cell has 261 atoms and is 11.3 × 11.3 Å in the plane. It repeats 13 Å of orthorhombic Hf₀.₅Zr₀.₅O₂ and 13 Å of amorphous SiO₂, with no vacuum. The periodic stack has 13 Å of orthorhombic Hf₀.₅Zr₀.₅O₂(100), at its own lattice, and 13 Å of amorphous SiO₂, with two abrupt interfaces and no hydrogen. The crystal's longest axis is normal to the interfaces, so it is polarised along them, and not across them. The glass was melted and quenched between the crystal's faces, with springs to keep the crystal whole, on the learned potential NEP89, and then annealed on the learned potential PET-MAD, while a restraint kept the layers from polarising along the normal. This one was chosen from 8 that r²SCAN relaxed, by their energies, gaps, built-in fields and odd coordinations. It was made with Hf, of which Zr then replaced half, in an ordered pattern. r²SCAN aged it by keeping whichever of 252 local disturbances lowered it, and relaxed its atoms and its period. It is one model of many possible local structures.", "method": "Plane-wave PAW DFT in our DFT code, with waves that fade out about a cutoff of 510 eV and end at 561, the one k-point (¼, ¼, ¼) and 0.01 eV of Gaussian smearing. The meta-GGA r²SCAN and the screened hybrid HSE06 each relaxed all the atoms, at a fixed lattice. The learned potential PET-MAD, which knows no charge, relaxed 78 starts near this site and proposed 32 forms. Rough neutral single points, and then the relaxed states' orbitals, suggested which charges could be stable with the Fermi level between about -0.5 and 7.0 eV on HSE06's scale below. No charge past ±4 was tried, nor past ±2 in a cell that differs from the clean one only by an O atom or an added H. r²SCAN relaxed the likeliest forms, and some that were built by rule, with the charge +2, +1, 0, −1 or −2. In each charge that it held, it also relaxed any new form among the lowest two that another learned potential found from those forms and 32 or more distortions. That search had two rounds, whose starts and forms are counted together, repeats included. The second had more and other distortions, and handed up to twice as many forms to r²SCAN. HSE06 relaxed the lowest of them and further starts, with the charge +2, +1, 0, −1 or −2. Each charge's lowest state was then solved again, in every functional, with a free spin and a search for lower electronic states. A charge counts only if it stays at the defect. Its periodic images are removed by this study's own solution of Komsa and Pasquarello's model, with a Gaussian charge and a fitted dipole between layers of calculated permittivity, lined up at the far atoms. As a check, HSE06 relaxed each state again in a cell of twice the area, without that search. A layer's band edges are calculated apart, in the same functional on a k-mesh, and lined up by the potential at its inner atoms. They are the bulk material's, and lack a thin layer's confinement, though a monolayer's are those of the lone sheet. A crystal's have r²SCAN's shift from spin–orbit coupling, which nothing else has, and a glass's lie in the tails of its bands. No energy has vibrations or temperature.", "known_errors": "Against 10 measured levels of dangling bonds at Si and SiC under SiO₂, HSE06 was 0.58 eV off on average (28% of the gap). That failed our check, as it did no better between like cases than predicting no change. On Si its +1/0 levels were on average 0.31 eV too low (28%), and its 0/−1 levels 0.13 eV too high (12%). On SiC those of a C adatom over a second-layer C, which may not be the measured centre, were 2.01 eV too high (62%). Against 46 measured levels of main-group defects in bulk crystals, placed in the middle of such stacks' channels, HSE06 gave a value for 43, and was 0.13 eV off on average (7% of the gap). That missed our marks, but beat predicting no change between like cases. Against 24 measured levels of transition metals placed likewise, HSE06 was 0.18 eV off on average (13% of the gap). That passed our check. Against 9 measured levels in insulators, which are less surely assigned, HSE06 gave a value for 7, and was 0.54 eV off on average (8% of the insulator's calculated gap), mostly too low. That missed our marks, but beat predicting no change between like cases. Against 36 measured valence offsets at insulators, HSE06 was 0.73 eV off on average (36% of their size), mostly too low. That missed our marks, but beat predicting no change between like cases. HSE06's isotropic hyperfine couplings were a median of 22% from 9 measured ones. That missed our marks, but beat predicting no change between like cases. A 4×4 k-mesh moved r²SCAN's formation energies of seven defects by up to 0.03 eV (about 1%) in a stack on Si that is 12 Å wide, and a Si vacancy's by 0.18 eV (about 5%) in one of 11 Å. The search for forms had one round unless the method says two, and it can miss a lower one, above all in a glass. After one round, a harder search put some charge over 0.1 eV lower in r²SCAN in 18 of 70 random defects, by 0.55 eV on average (19% of those formation energies) and up to 1.3. After two, a third round did so in 8 of 50 others, by 0.47 eV on average (23% of those formation energies) and up to 1.0. A state with fewer than two unpaired electrons had our DFT code's light search for lower electronic states, and its standard one lowered none of 180 such states. In 139 defects, VASP's r²SCAN levels on the same structures differed by 0.02 eV on average (0.8% of the first layer's HSE06 gap).", "notes": ["In HSE06 these atoms have left their sites in the clean stack, by up to 3.5 Å: in charge +2 and +1, O150; in charge −1 and −2, O223. The energies and levels of such a charge include that rearrangement.", "In HSE06's charge −1 and −2 the stack has rebonded well beyond the defect, and an atom over 5 Å away has moved by over 1 Å. Its energy and levels include that rearrangement.", "In HSE06's charge −1 and −2 the added atom has displaced one of the stack's own, which leaves O223 or O125 as the interstitial. ", "In HSE06's charge +2 the added atom has pushed one of the stack's own over 2 Å away. The place given is the added atom's, and the trap may lie several Å from it.", "The defect may have further levels in its own layer's wider gap, since a charge whose orbital lies in the bands of orthorhombic Hf₀.₅Zr₀.₅O₂ can't be kept on it here.", "In charge +2 it lies 2.3 Å into the amorphous SiO₂ from interface 2, orthorhombic Hf₀.₅Zr₀.₅O₂(100) over amorphous SiO₂.", "In charge −1 it lies 1.6 Å into the orthorhombic Hf₀.₅Zr₀.₅O₂ from interface 2, orthorhombic Hf₀.₅Zr₀.₅O₂(100) over amorphous SiO₂.", "In charge −2 it lies 2.4 Å into the orthorhombic Hf₀.₅Zr₀.₅O₂ from interface 2, orthorhombic Hf₀.₅Zr₀.₅O₂(100) over amorphous SiO₂."], "conventions": "Edges, levels and orbitals count from each functional's own valence edge of orthorhombic Hf₀.₅Zr₀.₅O₂, where that layer comes nearest to the defect. A formation energy has the Fermi level there, and exchanges atoms with O₂ molecules. Atoms keep their numbers in the clean stack. The near atoms' places count from the defect's centre, with z across the layers. Each is at its periodic image nearest that, so a bond may cross the cell's edge. An IAO charge is an atom's charge in our DFT code's intrinsic atomic orbitals. A distortion includes any shift of whole layers against each other, which so small a cell can exaggerate.", "band_edges_eV": {"HSE06": {"orthorhombic Hf₀.₅Zr₀.₅O₂": {"valence": 0.0, "conduction": 5.57}, "amorphous SiO₂": {"valence": -0.48, "conduction": 6.99}}, "HISS": {"orthorhombic Hf₀.₅Zr₀.₅O₂": {"valence": 0.0, "conduction": 6.44}, "amorphous SiO₂": {"valence": -0.51, "conduction": 8.04}}, "TASK": {"orthorhombic Hf₀.₅Zr₀.₅O₂": {"valence": 0.0, "conduction": 5.2}, "amorphous SiO₂": {"valence": -0.46, "conduction": 8.03}}, "r²SCAN": {"orthorhombic Hf₀.₅Zr₀.₅O₂": {"valence": 0.0, "conduction": 4.45}, "amorphous SiO₂": {"valence": -0.38, "conduction": 5.98}}, "G₀W₀ from HSE06, in the bulk crystal, on HSE06's scale, with no like correction to the defect's levels": {"known_error": "G₀W₀'s edges aren't shown to be better than the hybrids'. It has no vertex terms or vibrations, its gap of Si is 1.41 eV, or 26% over the 1.12 measured at room temperature, and a start from r²SCAN made seven crystals' gaps 6 to 15% narrower.", "orthorhombic Hf₀.₅Zr₀.₅O₂": {"valence": -0.77, "conduction": 5.62}}}, "lowest held charges as the Fermi level rises through the gap of orthorhombic Hf₀.₅Zr₀.₅O₂": {"HSE06": ["+2", "−2"], "HISS": ["+2", "−2"], "TASK": ["+2", "−2"], "r²SCAN": ["+2", "−2"]}, "charge_transition_levels": [{"charges": "+2/+1", "eV": {"HSE06": 2.5, "HISS": 3.03, "TASK": 2.82, "r²SCAN": 1.59}, "against orthorhombic Hf₀.₅Zr₀.₅O₂": {"in the gap": ["HSE06", "HISS", "TASK", "r²SCAN"]}, "in_HSE06": {"both_charges_can_be_the_lowest": false, "mass_weighted_distortion_angstrom_root_u": 12.4, "note": "The two charges differ in their bonds, so the distortion and any relaxation energy include that rebonding, which may have a barrier.", "from the edges of orthorhombic Hf₀.₅Zr₀.₅O₂, eV": {"over_valence": 2.5, "under_conduction": 3.06}, "from the edges of amorphous SiO₂, eV": {"over_valence": 2.98, "under_conduction": 4.49}, "at the fixed atoms of charge +1": {"vertical_level_eV": -0.04, "relaxation_energy_eV": 2.54}, "eV in a cell of twice the area": 2.42}}, {"charges": "+2/−2", "eV": {"HSE06": 2.37, "HISS": 2.91, "TASK": 2.12, "r²SCAN": 1.53}, "against orthorhombic Hf₀.₅Zr₀.₅O₂": {"in the gap": ["HSE06", "HISS", "TASK", "r²SCAN"]}, "in_HSE06": {"both_charges_can_be_the_lowest": true, "mass_weighted_distortion_angstrom_root_u": 25.0, "note": "The two charges differ in their bonds, so the distortion and any relaxation energy include that rebonding, which may have a barrier.", "from the edges of orthorhombic Hf₀.₅Zr₀.₅O₂, eV": {"over_valence": 2.37, "under_conduction": 3.2}, "from the edges of amorphous SiO₂, eV": {"over_valence": 2.84, "under_conduction": 4.63}, "eV in a cell of twice the area": 2.32}}, {"charges": "+1/0", "eV": {"HSE06": 2.83, "HISS": 3.43, "TASK": 2.29, "r²SCAN": 2.01}, "against orthorhombic Hf₀.₅Zr₀.₅O₂": {"in the gap": ["HSE06", "HISS", "TASK", "r²SCAN"]}, "in_HSE06": {"both_charges_can_be_the_lowest": false, "mass_weighted_distortion_angstrom_root_u": 6.8, "note": "The two charges differ in their bonds, so the distortion and any relaxation energy include that rebonding, which may have a barrier.", "from the edges of orthorhombic Hf₀.₅Zr₀.₅O₂, eV": {"over_valence": 2.83, "under_conduction": 2.74}, "from the edges of amorphous SiO₂, eV": {"over_valence": 3.3, "under_conduction": 4.17}, "at the fixed atoms of charge +1": {"vertical_level_eV": 4.72, "relaxation_energy_eV": 1.89}, "at the fixed atoms of charge 0": {"vertical_level_eV": 0.21, "relaxation_energy_eV": 2.62}, "eV in a cell of twice the area": 2.79}}, {"charges": "0/−1", "eV": {"HSE06": 2.61, "HISS": 3.13, "TASK": 2.68, "r²SCAN": 1.7}, "against orthorhombic Hf₀.₅Zr₀.₅O₂": {"in the gap": ["HSE06", "HISS", "TASK", "r²SCAN"]}, "in_HSE06": {"both_charges_can_be_the_lowest": false, "mass_weighted_distortion_angstrom_root_u": 18.4, "note": "The two charges differ in their bonds, so the distortion and any relaxation energy include that rebonding, which may have a barrier.", "from the edges of orthorhombic Hf₀.₅Zr₀.₅O₂, eV": {"over_valence": 2.61, "under_conduction": 2.95}, "from the edges of amorphous SiO₂, eV": {"over_valence": 3.09, "under_conduction": 4.38}, "eV in a cell of twice the area": 2.62}}, {"charges": "−1/−2", "eV": {"HSE06": 1.52, "HISS": 2.04, "TASK": 0.72, "r²SCAN": 0.83}, "against orthorhombic Hf₀.₅Zr₀.₅O₂": {"in the gap": ["HSE06", "HISS", "TASK", "r²SCAN"]}, "in_HSE06": {"both_charges_can_be_the_lowest": false, "mass_weighted_distortion_angstrom_root_u": 3.2, "from the edges of orthorhombic Hf₀.₅Zr₀.₅O₂, eV": {"over_valence": 1.52, "under_conduction": 4.04}, "from the edges of amorphous SiO₂, eV": {"over_valence": 2.0, "under_conduction": 5.47}, "at the fixed atoms of charge −1": {"vertical_level_eV": 3.2, "relaxation_energy_eV": 1.67}, "at the fixed atoms of charge −2": {"vertical_level_eV": 0.15, "relaxation_energy_eV": 1.37}, "eV in a cell of twice the area": 1.44}}], "U = E(q+1) + E(q−1) − 2E(q), in eV, by q": {"+1": {"HSE06": 0.32, "HISS": 0.4, "TASK": -0.54, "r²SCAN": 0.42}, "0": {"HSE06": -0.21, "HISS": -0.31, "TASK": 0.39, "r²SCAN": -0.3}, "−1": {"HSE06": -1.09, "HISS": -1.09, "TASK": -1.96, "r²SCAN": -0.87}}, "charge_states": [{"charge": "+2", "formation_energy_eV": {"HSE06": -4.33, "HISS": -5.47, "r²SCAN": -2.74}, "in_HSE06": {"net_spin_moment_mu_B": 2, "atoms": [{"atom": "O262", "bonds_angstrom": {"O150": 1.189}, "iao_charge": -0.03}, {"atom": "O150", "bonds_angstrom": {"O262": 1.189}, "iao_charge": 0.06, "iao_charge_in_the_clean_stack": -0.82}, {"atom": "Zr1", "bonds_angstrom": {"O125": 1.976, "O251": 2.056, "O111": 2.058, "O227": 2.17, "O108": 2.18, "O223": 2.285}, "iao_charge": 1.68, "iao_charge_in_the_clean_stack": 1.67}, {"atom": "Hf10", "bonds_angstrom": {"O216": 2.108, "O203": 2.113, "O143": 2.134, "O114": 2.151, "O125": 2.154, "O109": 2.182, "O95": 2.195}, "iao_charge": 1.61, "iao_charge_in_the_clean_stack": 1.65}, {"atom": "Si171", "bonds_angstrom": {"O212": 1.594, "O144": 1.62, "O251": 1.626, "O203": 1.646}, "bond_angles_degrees": [97.0, 99.4, 107.5, 112.5, 115.4, 121.3], "iao_charge": 1.76, "iao_charge_in_the_clean_stack": 1.72}], "new_bonds_angstrom": {"O150–O262": 1.19}, "broken_bonds_angstrom": {"Zr1–O150": 4.82, "Hf10–O150": 5.69, "O150–Si171": 4.47}, "largest_move_of_a_host_atom_angstrom": {"within 5 Å": 3.58, "beyond": 0.17}, "hirshfeld_spins": {"O150": 1.02, "O262": 0.94}, "hyperfine_couplings_MHz": [{"atom": "O150", "isotope": "O-17", "isotropic": -41.8, "principal_values": [-92.2, -91.3, 58.1]}, {"atom": "O262", "isotope": "O-17", "isotropic": -39.7, "principal_values": [-86.9, -83.7, 51.4]}, {"atom": "O212", "isotope": "O-17", "isotropic": -0.5, "principal_values": [-1.3, -0.1, -0.1]}, {"atom": "Si174", "isotope": "Si-29", "isotropic": -0.1, "principal_values": [-0.7, 0.3, 0.3]}], "localised_orbitals": [{"eV": -0.26, "spin": "up", "filling": 1.0, "share_on_the_near_atoms": 0.92, "largest_shares": {"O150": 0.45, "O262": 0.45}}, {"eV": -0.21, "spin": "up", "filling": 1.0, "share_on_the_near_atoms": 0.98, "largest_shares": {"O150": 0.48, "O262": 0.47}}, {"eV": 4.88, "spin": "down", "filling": 0.0, "share_on_the_near_atoms": 0.96, "largest_shares": {"O150": 0.47, "O262": 0.43}}, {"eV": 5.02, "spin": "down", "filling": 0.0, "share_on_the_near_atoms": 0.81, "largest_shares": {"O150": 0.39, "O262": 0.37}}], "included_correction_for_periodic_images_eV": 0.02, "near_atoms_angstrom": {"O262": [0.13, -0.11, -1.34], "O251": [-0.95, 1.87, 0.98], "Zr1": [-0.94, 0.22, 2.21], "O223": [-0.72, -1.88, 1.33], "O150": [0.13, -0.6, -2.42], "O227": [-2.58, -0.34, 0.9], "Si174": [-2.1, -1.83, 0.48], "O125": [0.98, 0.13, 2.68], "Si171": [0.18, 2.88, 0.38], "O143": [3.07, -0.13, 0.71], "O258": [-1.95, -2.33, -1.01], "O212": [0.44, 3.0, -1.19], "O200": [1.86, -2.64, 0.94], "O203": [1.53, 2.72, 1.31], "O245": [2.66, -1.66, -1.61], "Hf10": [2.74, 1.29, 2.27], "O140": [-2.79, -0.5, -2.57], "O108": [-1.16, 1.83, 3.67], "O111": [-2.39, -0.45, 3.51], "O144": [-0.35, 4.27, 1.03], "O109": [3.3, -0.41, 3.52], "O216": [4.22, 2.29, 1.15], "O95": [2.02, 2.47, 3.97], "O114": [4.39, 1.77, 3.57]}}, "change of HSE06's formation energy in a cell of twice the area, eV": 0.11, "higher_forms_without_the_electronic_search": {"r²SCAN": [{"eV_higher": 1.54, "net_spin_moment_mu_B": 0, "new_bonds_angstrom": {"O150–O262": 1.23}, "broken_bonds_angstrom": {"Hf10–O150": 3.83, "O150–Si171": 3.18}}, {"eV_higher": 1.6, "net_spin_moment_mu_B": 0, "new_bonds_angstrom": {"Zr1–O262": 2.53, "O150–O262": 1.21}, "broken_bonds_angstrom": {"Zr1–O150": 3.42, "Hf10–O150": 4.47, "O150–Si171": 3.63}}]}}, {"charge": "+1", "formation_energy_eV": {"HSE06": -1.83, "HISS": -2.44, "r²SCAN": -1.15}, "in_HSE06": {"net_spin_moment_mu_B": 1, "atoms": [{"atom": "O262", "bonds_angstrom": {"O150": 1.286, "Si171": 1.872}, "bond_angles_degrees": [118.3], "iao_charge": -0.21}, {"atom": "O150", "bonds_angstrom": {"O262": 1.286, "Zr1": 2.273}, "bond_angles_degrees": [118.5], "iao_charge": -0.18, "iao_charge_in_the_clean_stack": -0.82}, {"atom": "Hf10", "bonds_angstrom": {"O203": 2.085, "O216": 2.119, "O143": 2.126, "O114": 2.155, "O125": 2.172, "O109": 2.194, "O95": 2.198}, "iao_charge": 1.6, "iao_charge_in_the_clean_stack": 1.65}, {"atom": "Si171", "bonds_angstrom": {"O212": 1.644, "O203": 1.688, "O251": 1.695, "O144": 1.698, "O262": 1.872}, "iao_charge": 1.71, "iao_charge_in_the_clean_stack": 1.72}], "new_bonds_angstrom": {"O150–O262": 1.29, "Si171–O262": 1.87}, "broken_bonds_angstrom": {"Hf10–O150": 3.63, "O150–Si171": 2.73}, "largest_move_of_a_host_atom_angstrom": {"within 5 Å": 1.31, "beyond": 0.19}, "hirshfeld_spins": {"O150": 0.51, "O262": 0.43}, "hyperfine_couplings_MHz": [{"atom": "O150", "isotope": "O-17", "isotropic": -47.1, "principal_values": [-237.4, 45.3, 50.9]}, {"atom": "O262", "isotope": "O-17", "isotropic": -44.3, "principal_values": [-206.4, 34.4, 39.2]}, {"atom": "Si171", "isotope": "Si-29", "isotropic": 11.9, "principal_values": [11.0, 12.3, 12.4]}, {"atom": "O125", "isotope": "O-17", "isotropic": -3.5, "principal_values": [-7.6, -1.5, -1.4]}], "localised_orbitals": [{"eV": -0.3, "spin": "up", "filling": 1.0, "share_on_the_near_atoms": 0.7, "largest_shares": {"O262": 0.27, "O150": 0.27, "O208": 0.11, "O125": 0.05}}, {"eV": -0.06, "spin": "up", "filling": 1.0, "share_on_the_near_atoms": 0.93, "largest_shares": {"O150": 0.41, "O262": 0.34}}, {"eV": 0.31, "spin": "down", "filling": 1.0, "share_on_the_near_atoms": 0.95, "largest_shares": {"O150": 0.45, "O262": 0.35}}, {"eV": 3.87, "spin": "down", "filling": 0.0, "share_on_the_near_atoms": 0.97, "largest_shares": {"O150": 0.47, "O262": 0.39}}], "included_correction_for_periodic_images_eV": -0.01, "near_atoms_angstrom": {"O150": [0.09, 0.02, 0.08], "O262": [0.47, 1.09, -0.54], "Zr1": [-0.93, 0.24, 2.09], "O251": [-1.16, 2.0, 1.05], "O223": [-0.79, -2.0, 1.38], "Si171": [0.15, 2.74, 0.27], "O227": [-2.62, -0.4, 0.87], "Si174": [-2.12, -1.89, 0.47], "O125": [0.96, 0.09, 2.73], "O143": [3.07, -0.16, 0.72], "O258": [-1.95, -2.35, -1.04], "O203": [1.47, 2.64, 1.32], "O200": [1.84, -2.65, 0.94], "O245": [2.62, -1.67, -1.63], "O212": [0.47, 3.38, -1.21], "Hf10": [2.72, 1.26, 2.26], "O140": [-2.77, -0.48, -2.59], "O144": [-0.33, 4.2, 1.0], "O109": [3.29, -0.44, 3.52], "O216": [4.2, 2.26, 1.12], "O95": [2.01, 2.43, 3.98], "O114": [4.38, 1.75, 3.55]}}, "change of HSE06's formation energy in a cell of twice the area, eV": 0.02, "higher_forms_without_the_electronic_search": {"r²SCAN": [{"eV_higher": 0.5, "net_spin_moment_mu_B": 1, "new_bonds_angstrom": {"O150–O262": 1.31}, "broken_bonds_angstrom": {"Hf10–O150": 3.39}}, {"eV_higher": 0.61, "net_spin_moment_mu_B": 1, "new_bonds_angstrom": {"Zr1–O262": 2.23, "O150–O262": 1.31}, "broken_bonds_angstrom": {"Hf10–O150": 3.12, "O150–Si171": 2.56}}, {"eV_higher": 1.35, "net_spin_moment_mu_B": 1, "new_bonds_angstrom": {"Zr5–O95": 2.52, "Si170–O230": 1.65, "O200–O262": 1.33}, "broken_bonds_angstrom": {"Hf9–O230": 3.0, "Si170–O200": 2.97}}]}}, {"charge": "0", "formation_energy_eV": {"HSE06": 1.0, "HISS": 1.0, "r²SCAN": 0.85}, "in_HSE06": {"net_spin_moment_mu_B": 0, "atoms": [{"atom": "O262", "bonds_angstrom": {"O150": 1.417, "Zr1": 2.015}, "bond_angles_degrees": [81.4], "iao_charge": -0.38}], "new_bonds_angstrom": {"Zr1–O262": 2.01, "O150–O262": 1.42}, "largest_move_of_a_host_atom_angstrom": {"within 5 Å": 0.31, "beyond": 0.21}, "localised_orbitals": [{"eV": 0.58, "spin": "both", "filling": 1.0, "share_on_the_near_atoms": 0.93, "largest_shares": {"O262": 0.41, "O150": 0.31, "Zr1": 0.07}}, {"eV": 0.77, "spin": "both", "filling": 1.0, "share_on_the_near_atoms": 0.95, "largest_shares": {"O262": 0.57, "O150": 0.21}}], "included_correction_for_periodic_images_eV": 0.0, "near_atoms_angstrom": {"O262": [0.0, 0.0, 0.0], "O150": [0.81, 1.07, 0.45], "Zr1": [-0.82, 0.25, 1.82], "O223": [-0.81, -2.08, 1.34], "O251": [-1.28, 2.12, 1.0], "Si171": [0.18, 2.75, 0.4], "O227": [-2.63, -0.46, 0.81], "Si174": [-2.15, -1.95, 0.44], "O125": [0.96, 0.01, 2.8], "O143": [3.2, -0.21, 0.74], "O258": [-1.98, -2.43, -1.06], "O200": [1.87, -2.59, 0.96], "O212": [0.41, 3.14, -1.17], "O245": [2.68, -1.65, -1.65], "O203": [1.57, 2.89, 1.42], "Hf10": [2.63, 1.25, 2.17], "O140": [-2.78, -0.51, -2.58]}}, "change of HSE06's formation energy in a cell of twice the area, eV": -0.01, "higher_forms_without_the_electronic_search": {"HSE06": [{"eV_higher": 0.04, "net_spin_moment_mu_B": 0, "new_bonds_angstrom": {"Zr1–O262": 1.99, "O150–O262": 1.4}, "broken_bonds_angstrom": {"Zr1–O150": 3.0, "Hf10–O150": 3.74}}], "r²SCAN": [{"eV_higher": 0.04, "net_spin_moment_mu_B": 0, "new_bonds_angstrom": {"Zr1–O262": 2.0, "O150–O262": 1.43}, "broken_bonds_angstrom": {"Zr1–O150": 3.02, "Hf10–O150": 3.77}}, {"eV_higher": 0.07, "net_spin_moment_mu_B": 0, "new_bonds_angstrom": {"Zr1–O262": 2.12, "Zr3–O227": 2.17, "Zr4–O136": 2.46, "Hf8–O262": 2.39, "O136–O227": 1.48, "Si174–O262": 1.61}, "broken_bonds_angstrom": {"Zr1–O227": 4.03, "Si174–O227": 3.68}}, {"eV_higher": 0.12, "net_spin_moment_mu_B": 0, "new_bonds_angstrom": {"Zr1–O262": 2.13, "Hf10–O262": 2.25, "O150–O262": 1.44}, "broken_bonds_angstrom": {"Zr1–O150": 3.04, "Hf10–O150": 3.16}}, {"eV_higher": 0.36, "net_spin_moment_mu_B": 0, "new_bonds_angstrom": {"Zr1–O262": 2.14, "Zr5–O95": 2.64, "Hf10–O262": 2.13, "O150–O251": 1.45, "Si171–O262": 1.68}, "broken_bonds_angstrom": {"Hf10–O150": 4.27, "Si171–O251": 2.81}}, {"eV_higher": 0.42, "net_spin_moment_mu_B": 0, "new_bonds_angstrom": {"Zr4–O91": 2.27, "Zr5–O95": 2.22, "Hf6–O262": 1.98, "O96–O223": 1.46, "Si174–O262": 1.58}, "broken_bonds_angstrom": {"Hf9–O91": 3.25, "Hf10–O95": 2.96, "Si174–O223": 2.92}}, {"eV_higher": 0.81, "net_spin_moment_mu_B": 0, "new_bonds_angstrom": {"Zr5–O95": 2.44, "Si174–O262": 1.68, "O223–O262": 1.47}, "broken_bonds_angstrom": {"Hf9–O91": 2.86, "Si174–O223": 2.48}}, {"eV_higher": 1.21, "net_spin_moment_mu_B": 0, "new_bonds_angstrom": {"Zr1–O262": 2.26, "Si174–O262": 1.89, "O223–O262": 1.51}, "broken_bonds_angstrom": {"Zr1–O223": 2.89}}, {"eV_higher": 1.38, "net_spin_moment_mu_B": 0, "new_bonds_angstrom": {"Si174–O262": 1.64, "O258–O262": 1.48}, "broken_bonds_angstrom": {"Si174–O258": 2.35}}, {"eV_higher": 1.6, "net_spin_moment_mu_B": 2, "new_bonds_angstrom": {"Zr2–O262": 2.49, "Zr5–O95": 2.51, "Hf6–O262": 2.07, "Si174–O262": 1.6}, "broken_bonds_angstrom": {"Zr2–O99": 3.11, "Si174–O223": 3.11}}, {"eV_higher": 1.91, "net_spin_moment_mu_B": 2, "new_bonds_angstrom": {"Zr1–O262": 2.35, "Si174–O262": 1.84}}]}}, {"charge": "−1", "formation_energy_eV": {"HSE06": 3.61, "HISS": 4.12, "r²SCAN": 2.55}, "in_HSE06": {"net_spin_moment_mu_B": 1, "atoms": [{"atom": "O262", "bonds_angstrom": {"Si174": 1.569, "Hf6": 1.998}, "bond_angles_degrees": [142.2], "iao_charge": -0.87}, {"atom": "O96", "bonds_angstrom": {"Hf17": 2.131, "Zr15": 2.195, "Hf6": 2.277}, "bond_angles_degrees": [97.0, 123.9, 135.3], "iao_charge": -0.6, "iao_charge_in_the_clean_stack": -0.78}, {"atom": "O223", "bonds_angstrom": {"Zr1": 2.084, "Hf6": 2.122, "Zr15": 2.19}, "bond_angles_degrees": [101.9, 107.9, 145.1], "iao_charge": -0.59, "iao_charge_in_the_clean_stack": -0.86}, {"atom": "Hf9", "bonds_angstrom": {"O123": 2.005, "O248": 2.067, "O230": 2.078, "O188": 2.201, "O102": 2.255, "O139": 2.262, "O112": 2.301}, "iao_charge": 1.62, "iao_charge_in_the_clean_stack": 1.64}, {"atom": "O91", "bonds_angstrom": {"Zr13": 1.953, "Hf20": 1.992}, "bond_angles_degrees": [128.2], "iao_charge": -0.75, "iao_charge_in_the_clean_stack": -0.78}, {"atom": "Hf10", "bonds_angstrom": {"O143": 2.038, "O203": 2.055, "O125": 2.151, "O216": 2.16, "O150": 2.173, "O109": 2.234, "O114": 2.303}, "iao_charge": 1.62, "iao_charge_in_the_clean_stack": 1.65}, {"atom": "O95", "bonds_angstrom": {"Zr14": 2.002, "Hf16": 2.011, "Zr5": 2.182}, "bond_angles_degrees": [106.0, 111.6, 137.1], "iao_charge": -0.75, "iao_charge_in_the_clean_stack": -0.83}, {"atom": "Si174", "bonds_angstrom": {"O262": 1.569, "O258": 1.585, "O227": 1.625, "O261": 1.659}, "bond_angles_degrees": [96.0, 106.7, 108.3, 109.8, 115.7, 119.4], "iao_charge": 1.76, "iao_charge_in_the_clean_stack": 1.75}], "new_bonds_angstrom": {"Zr5–O95": 2.18, "Hf6–O262": 2.0, "Zr15–O223": 2.19, "Hf16–O125": 2.21, "Si174–O262": 1.57}, "broken_bonds_angstrom": {"Hf9–O91": 2.92, "Hf10–O95": 3.06, "Si174–O223": 3.35}, "largest_move_of_a_host_atom_angstrom": {"within 5 Å": 1.79, "beyond": 1.19}, "hirshfeld_spins": {"O96": 0.5, "O223": 0.42}, "hyperfine_couplings_MHz": [{"atom": "O96", "isotope": "O-17", "isotropic": -73.3, "principal_values": [-249.8, 14.5, 15.4]}, {"atom": "O223", "isotope": "O-17", "isotropic": -63.2, "principal_values": [-214.4, 11.8, 12.8]}, {"atom": "Hf17", "isotope": "Hf-177", "isotropic": -12.1, "principal_values": [-12.9, -12.3, -11.1]}, {"atom": "O89", "isotope": "O-17", "isotropic": -3.5, "principal_values": [-8.8, -0.8, -0.7]}], "localised_orbitals": [{"eV": 3.05, "spin": "down", "filling": 0.0, "share_on_the_near_atoms": 0.86, "largest_shares": {"O96": 0.44, "O223": 0.37}}], "included_correction_for_periodic_images_eV": 0.01, "near_atoms_angstrom": {"O150": [0.79, 0.95, 0.86], "Zr1": [-0.76, 0.44, 2.18], "O227": [-2.06, -0.67, 0.98], "O251": [-1.27, 2.09, 1.05], "Si171": [0.32, 2.61, 0.56], "O223": [0.37, -1.27, 2.57], "Si174": [-2.01, -2.18, 0.39], "O212": [0.48, 2.91, -1.05], "O262": [-0.77, -3.04, 0.83], "O143": [3.2, -0.29, 0.62], "O258": [-2.2, -2.42, -1.16], "Hf10": [2.66, 1.17, 1.94], "O200": [1.99, -2.73, 0.93], "O245": [2.7, -1.78, -1.65], "O125": [1.12, 0.96, 3.43], "O203": [1.85, 2.96, 1.35], "O140": [-2.8, -0.54, -2.74], "Hf6": [0.46, -3.38, 2.37], "O261": [-3.37, -2.73, 1.18], "O109": [3.26, -0.48, 3.32], "Zr15": [1.46, -0.95, 4.44], "O96": [-0.27, -2.28, 4.23], "O216": [4.37, 2.12, 1.02], "Zr5": [1.39, 4.61, 2.52], "Hf16": [0.34, 2.36, 4.95], "O95": [1.95, 3.21, 4.1], "O114": [4.22, 1.82, 3.5], "Hf17": [-2.17, -1.92, 5.13], "O248": [3.88, -4.27, 1.32], "O230": [4.12, 4.6, 0.23], "O139": [-4.9, 3.81, 1.16], "O123": [3.35, 4.88, 2.91], "O188": [-4.72, -5.08, 0.7], "Hf20": [2.48, -4.15, 5.05], "Zr14": [3.8, 3.73, 4.66], "O91": [4.26, -4.18, 4.16], "Hf9": [5.01, 5.41, 1.92], "O112": [-4.8, -4.99, 3.34], "O102": [5.58, 4.04, 3.61], "Zr13": [-5.43, -3.19, 4.64]}}, "change of HSE06's formation energy in a cell of twice the area, eV": 0.0, "higher_forms_without_the_electronic_search": {"r²SCAN": [{"eV_higher": 0.42, "net_spin_moment_mu_B": 1, "new_bonds_angstrom": {"Zr2–O262": 2.39, "Zr5–O95": 2.75, "Hf6–O262": 2.11, "Si174–O262": 1.61}, "broken_bonds_angstrom": {"Zr2–O99": 3.14, "Si174–O223": 2.76}}, {"eV_higher": 0.46, "net_spin_moment_mu_B": 1, "new_bonds_angstrom": {"Zr1–O262": 2.03, "Zr3–O227": 2.06, "Zr4–O136": 2.23, "Si174–O262": 1.59}, "broken_bonds_angstrom": {"Zr1–O227": 3.44, "Si174–O227": 3.42}}, {"eV_higher": 0.51, "net_spin_moment_mu_B": 1, "new_bonds_angstrom": {"Zr1–O262": 2.11, "Zr2–O223": 2.36, "Zr5–O95": 2.77, "Hf6–O262": 2.27, "Si174–O262": 1.64}, "broken_bonds_angstrom": {"Zr1–O223": 4.5, "Zr2–O99": 3.14, "Si174–O227": 2.49}}, {"eV_higher": 0.64, "net_spin_moment_mu_B": 1, "new_bonds_angstrom": {"Zr1–O262": 2.22, "Si174–O262": 1.77}}, {"eV_higher": 0.77, "net_spin_moment_mu_B": 1, "new_bonds_angstrom": {"Zr1–O262": 2.21, "Zr2–O223": 2.38, "Si174–O262": 1.76}, "broken_bonds_angstrom": {"Zr1–O223": 3.48, "Zr2–O99": 3.27}}]}}, {"charge": "−2", "formation_energy_eV": {"HSE06": 5.14, "HISS": 6.16, "r²SCAN": 3.38}, "in_HSE06": {"net_spin_moment_mu_B": 0, "atoms": [{"atom": "O262", "bonds_angstrom": {"Si174": 1.566, "Hf6": 2.0}, "bond_angles_degrees": [139.9], "iao_charge": -0.87}, {"atom": "Hf9", "bonds_angstrom": {"O123": 1.997, "O248": 2.062, "O230": 2.086, "O188": 2.204, "O102": 2.257, "O139": 2.272, "O112": 2.287}, "iao_charge": 1.62, "iao_charge_in_the_clean_stack": 1.64}, {"atom": "O91", "bonds_angstrom": {"Zr13": 1.957, "Hf20": 1.99}, "bond_angles_degrees": [128.9], "iao_charge": -0.76, "iao_charge_in_the_clean_stack": -0.78}, {"atom": "Hf10", "bonds_angstrom": {"O143": 2.042, "O203": 2.065, "O125": 2.138, "O150": 2.158, "O216": 2.169, "O109": 2.237, "O114": 2.315}, "iao_charge": 1.62, "iao_charge_in_the_clean_stack": 1.65}, {"atom": "O95", "bonds_angstrom": {"Zr14": 1.994, "Hf16": 2.008, "Zr5": 2.188}, "bond_angles_degrees": [106.2, 111.7, 138.4], "iao_charge": -0.75, "iao_charge_in_the_clean_stack": -0.83}, {"atom": "Si174", "bonds_angstrom": {"O262": 1.566, "O258": 1.591, "O227": 1.622, "O261": 1.656}, "bond_angles_degrees": [96.7, 106.5, 108.0, 110.4, 115.4, 119.1], "iao_charge": 1.76, "iao_charge_in_the_clean_stack": 1.75}, {"atom": "O223", "bonds_angstrom": {"Zr1": 1.993, "Zr15": 2.116, "Hf6": 2.122}, "bond_angles_degrees": [96.9, 109.3, 139.8], "iao_charge": -0.73, "iao_charge_in_the_clean_stack": -0.86}], "new_bonds_angstrom": {"Zr5–O95": 2.19, "Hf6–O262": 2.0, "Zr15–O223": 2.12, "Hf16–O125": 2.16, "Si174–O262": 1.57}, "broken_bonds_angstrom": {"Hf9–O91": 2.94, "Hf10–O95": 3.1, "Si174–O223": 3.4}, "largest_move_of_a_host_atom_angstrom": {"within 5 Å": 1.82, "beyond": 1.23}, "included_correction_for_periodic_images_eV": 0.02, "near_atoms_angstrom": {"O150": [0.81, 1.0, 0.81], "Zr1": [-0.73, 0.39, 2.13], "O227": [-2.07, -0.66, 0.94], "O251": [-1.26, 2.11, 1.03], "Si171": [0.33, 2.64, 0.56], "O223": [0.47, -1.16, 2.46], "Si174": [-2.01, -2.19, 0.38], "O212": [0.49, 2.97, -1.05], "O262": [-0.75, -3.01, 0.81], "O143": [3.21, -0.29, 0.61], "Hf10": [2.65, 1.16, 1.93], "O200": [2.0, -2.72, 0.92], "O258": [-2.22, -2.46, -1.17], "O245": [2.72, -1.79, -1.66], "O125": [1.15, 1.0, 3.45], "O203": [1.86, 2.99, 1.36], "O140": [-2.8, -0.55, -2.73], "Hf6": [0.43, -3.28, 2.4], "O261": [-3.36, -2.73, 1.18], "Zr15": [1.36, -0.98, 4.37], "O109": [3.27, -0.47, 3.32], "O216": [4.37, 2.11, 1.02], "Zr5": [1.38, 4.64, 2.53], "Hf16": [0.34, 2.35, 4.93], "O95": [1.95, 3.25, 4.12], "O114": [4.21, 1.83, 3.5], "O248": [3.88, -4.27, 1.32], "O230": [4.12, 4.6, 0.22], "O139": [-4.91, 3.8, 1.15], "O123": [3.36, 4.88, 2.91], "O188": [-4.72, -5.08, 0.7], "Hf20": [2.48, -4.13, 5.05], "Zr14": [3.8, 3.74, 4.65], "O91": [4.26, -4.17, 4.17], "Hf9": [5.01, 5.42, 1.92], "O112": [-4.82, -4.99, 3.34], "O102": [5.59, 4.04, 3.61], "Zr13": [-5.42, -3.18, 4.65]}}, "change of HSE06's formation energy in a cell of twice the area, eV": -0.08, "higher_forms_without_the_electronic_search": {"r²SCAN": [{"eV_higher": 0.26, "net_spin_moment_mu_B": 0, "new_bonds_angstrom": {"Zr1–O262": 2.08, "Zr2–O223": 2.17, "Hf6–O262": 2.09, "Si174–O262": 1.71}, "broken_bonds_angstrom": {"Zr1–O223": 4.19, "Zr2–O99": 3.27}}, {"eV_higher": 0.89, "net_spin_moment_mu_B": 0, "new_bonds_angstrom": {"Zr1–O262": 1.97, "Zr2–O223": 2.52, "Zr3–O227": 2.18, "Zr4–O136": 2.24, "Si174–O262": 1.58}, "broken_bonds_angstrom": {"Zr1–O223": 3.9, "Zr2–O99": 3.23, "Zr3–O102": 3.06, "Hf10–O114": 3.22, "Si174–O227": 3.52}}, {"eV_higher": 1.52, "net_spin_moment_mu_B": 0, "new_bonds_angstrom": {"Zr1–O262": 1.94, "Si174–O262": 1.71}, "broken_bonds_angstrom": {"Zr1–O108": 3.07, "Zr2–O99": 3.03}}]}}], "to_add_to_HSE06's_formation_energies_eV": {"with O from amorphous SiO₂ that is in equilibrium with the element Si": 4.29}, "agreement_of_the_functionals": {"formation_energies_of_one_sign": "5 of 5"}, "run_times": ["r²SCAN relaxation in our DFT code, 13 runs (261 to 262 atoms): 148 to 2,606 s each on 16 vCPUs (AMD EPYC, Intel Xeon).", "search of the defect's forms with the learned potential PET-MAD, 2 runs (262 atoms): 456 to 469 s each on 16 vCPUs (AMD EPYC, Intel Xeon).", "r²SCAN single point with a search for lower states in our DFT code (261 atoms): 239 s on 16 vCPUs (AMD EPYC).", "r²SCAN rough single points on the proposed forms in our DFT code, 8 runs (262 atoms): 171 to 314 s each on 16 vCPUs (AMD EPYC, AMD EPYC 9755, Intel Xeon).", "relaxations with a learned potential, and not DFT, 8 runs (262 atoms): 10 to 22 s each on one shared H100.", "r²SCAN relaxation in our DFT code, 30 runs (261 to 262 atoms): 15 to 48 s each on one H100.", "r²SCAN single point with a search for lower states in our DFT code, 7 runs (262 atoms): 16 to 43 s each on one H100.", "HSE06 relaxation in our DFT code, 4 runs (261 to 262 atoms): 552 to 1,142 s each on 16 vCPUs (AMD EPYC, Intel Xeon, Intel Xeon 6975P-C).", "HSE06 single point with a search for lower states in our DFT code (261 atoms): 51 s on one H200.", "HSE06 relaxation in our DFT code, 4 runs (262 atoms): 796 to 3,636 s each on 32 vCPUs (AMD EPYC, Intel Xeon).", "HSE06 single point with a search for lower states in our DFT code, 11 runs (262 atoms): 50 to 228 s each on one H100.", "HISS single point with a search for lower states in our DFT code, 6 runs (261 to 262 atoms): 68 to 112 s each on one H100.", "TASK single point with a search for lower states in our DFT code, 5 runs (262 atoms): 17 to 45 s each on one H100.", "TASK single point with a search for lower states in our DFT code (261 atoms): 261 s on 16 vCPUs (AMD EPYC).", "HSE06 relaxation in our DFT code (522 atoms): 51 s on one H200.", "HSE06 relaxation in our DFT code, 5 runs (523 atoms): 70 to 160 s each on one H100."]}